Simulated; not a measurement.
{"formula": "SrCuInS3", "space_group": "P2_1/m", "property": "refractive index and optical absorption", "method": {"name": "r²SCAN by independent particles, moved to HSE06's gap, without excitons, local fields, phonons or spin–orbit coupling", "program": "dft", "known_error": "In our tests on 54 crystals with direct gaps over 1.2 eV, it missed the refractive index measured below the gap by 3% on average, while Abbe numbers were about a quarter too high, and absorption near the edge was often only half the measured."}, "notes": ["The onsets share the error of HSE06's gap. In our tests on 80 compounds of Cu or Ag, HSE06 missed the measured gap by 0.35 eV on average, and was usually too narrow.", "The remaining notes are on the crystal's structure and ground state.", "r²SCAN puts Cu's and Ag's filled d levels too high, so such a compound's gap is typically 0.6 to 1.1 eV too narrow, and can close."], "caution": "Some of these results are doubtful; see the notes after them.", "values": {"refractive_index_at_long_wavelengths": 2.49, "electronic_permittivity": 6.19, "refractive_index_at_589_nm": 2.7, "refractive_index_at_589_nm_by_polarisation": {"at 36° from a": 2.57, "along b": 2.61, "at 50° from c": 2.92}, "birefringence_at_long_wavelengths": 0.165, "birefringence_at_589_nm": 0.344, "abbe_number": null, "onset_of_direct_absorption_at_1_per_μm_eV": 2.1, "onset_above_band_gap_eV": 0.43, "onset_of_direct_absorption_at_10_per_μm_eV": 2.92, "direct_absorption_at_589_nm_per_μm": 1.1, "efficiency_of_an_ideal_solar_cell_0.5_μm_thick_by_direct_absorption_percent": 19.0}, "structure": {"cell": {"a": 8.117, "b": 3.914, "c": 8.478, "beta": 104.28}, "sites": [["Sr", "2e", 0.1881, 0.25, 0.2435], ["Cu", "2e", 0.0696, 0.25, 0.5795], ["In", "2e", 0.667, 0.25, 0.1561], ["S", "2e", 0.1117, 0.25, 0.8631], ["S", "2e", 0.56, 0.25, 0.8422], ["S", "2e", 0.7754, 0.25, 0.4702]], "relaxed_in": "r²SCAN", "starting_structure": "a calculated one from the Open Quantum Materials Database"}, "ground_state": {"method": "r²SCAN", "program": "dft", "energy_above_hull_meV_per_atom": 48, "magnetic_order": "none"}, "notes_on_the_results": {"notes": ["Every transition is moved up by 0.68 eV, which makes the least direct gap 1.67 eV, as in HSE06. That is also its band gap.", "The transition across r²SCAN's least direct gap, at Γ, is weak: its Kane energy 2|p|²/m is 0.02 eV, as a mean over polarisations. The first transition at that point whose mean Kane energy is 1 eV or more lies 0.97 eV higher.", "Direct absorption that is under 1 per μm, but can still matter in a thick piece, begins at the least direct gap of 1.67 eV.", "Some polarisation reaches 1 per μm at 1.79 eV, and at 2.49 eV all of them do, a spread of 0.70 eV. The first polarisation lies along b and the last along b, 0° apart. In between, the strongest absorption falls back to 1.8 per μm, at 2.06 eV.", "Up to 9 eV, the mean ε₂, smoothed by 0.1 eV, has peaks of 3.4 at 3.2 eV and 9.4 at 7.2 eV.", "Light of 589 nm lies above the direct gap, so the index there is the real part of a complex one, which we haven't tested and which can change fast with the wavelength. The mean index rises by 0.2023 from 656 to 486 nm, for an Abbe number of 8.4, which doesn't count, since the crystal absorbs at or near those wavelengths.", "Sunlight (AM1.5G) offers 23.4 mA/cm² above the band gap of 1.67 eV, of which a film 500 nm thick on a mirror, with no reflection at its front, absorbs 15.2. With only the radiative loss of a perfect absorber with that gap, a film's efficiency would be 19.0%."]}, "run_times": {"this_property": ["HSE06 single point with band energies (12 atoms, 70 k-points, bands at 5 k-points): 34 s on 16 vCPUs (AMD EPYC).", "r²SCAN single point with independent-particle optics, 2 runs (12 atoms, 140 k-points): 34 s (1 k-point for the optics, 28 empty bands) and 9.1 min (60 empty bands, k·p interpolation between the k-points) on 4 vCPUs (AMD EPYC).", "Together these used 48 vCPU-minutes."]}}